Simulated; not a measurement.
{"formula": "CaFeTi2O6", "space_group": "P4_2/nmc", "property": "magnetocrystalline anisotropy and orbital moments", "method": {"name": "r²SCAN with spin–orbit coupling, by second variation with a local stand-in for r²SCAN's exchange–correlation kernel in the spins' response", "program": "dft", "known_error": "On insulators with first-row d³ or high-spin d⁵ ions in our tests, it missed the measured anisotropy by up to 0.35 meV per magnetic atom."}, "notes": ["These values belong to the calculated collinear order, which may well not be the real one, and another order would have others.", "The finest k-mesh has 1,000 points, with 229 empty bands and a smearing of 0.1 eV.", "An element's sites are numbered as they come in the structure.", "The remaining notes are on the crystal's structure and ground state.", "In our tests on oxides, the gap in r²SCAN with a U missed measured ones by 0.5 eV on average, and was about as often too wide as too narrow.", "r²SCAN+U can choose the wrong magnetic order, or give one to a crystal that really has none."], "caution": "Some of these results are doubtful; see the notes after them.", "structure": {"origin_choice": 2, "cell": {"a": 7.495, "c": 7.582}, "sites": [["Ca", "4d", 0.25, 0.25, 0.2227], ["Fe", "2a", 0.75, 0.25, 0.75], ["Fe", "2b", 0.75, 0.25, 0.25], ["Ti", "8e", 0, 0, 0], ["O", "8f", 0.0569, 0.9431, 0.25], ["O", "8g", 0.25, 0.0561, 0.9636], ["O", "8g", 0.25, 0.5418, 0.5726]], "relaxed_in": "r²SCAN+U (U = 2.5 eV on Fe and 1.4 eV on Ti)", "starting_structure": "a calculated one from the Materials Project"}, "values": {"anisotropy_constant_MJ_per_m3": null}, "ground_state": {"method": "r²SCAN+U", "program": "dft", "energy_above_hull_meV_per_atom": 11, "magnetic_order": "ferromagnetic", "kind_of_order_is_decided_in_this_method": false}, "notes_on_the_results": {"notes": ["None of the figures below is given as a value, since r²SCAN loses the gap that the crystal has in its ground state.", "Spin–orbit coupling is added to the collinear state by second variation. In r²SCAN the spin moments within atomic spheres are Fe1 3.43, Fe2 3.42, O1 0.05, O3 0.06 μB. This calculation leaves out the U, so its moments and gap differ from the ground state's. The net spin moment gives μ₀M = 0.44 T.", "The easy axis comes out as c. Spins at right angles to it, along a, cost 1.25 meV per magnetic atom more, so K = 1.88 MJ/m³, to within about 1.12 from the k-points and their smearing.", "Orbital moments within atomic spheres, in second variation, with the spins along c and then along a, and positive where parallel to the atom's spin: Fe1 0.187 and 0.074; Fe2 0.063 and 0.024 μB.", "The remaining notes are on the crystal's structure and ground state.", "The magnetic order is undecided, since the lowest states are too close to rank with confidence.", "The gap depends on the order: in r²SCAN+U and on the same k-points, another state, with opposed spins and no net moment, has a gap that is 0.10 eV wider."]}, "run_times": {"this_property": ["r²SCAN single point with force-theorem magnetic anisotropy, 3 runs (40 atoms, spin-polarised): from 45 s (3×3×3 k-mesh) to 7.0 min (5×5×5 k-mesh, 10×10×10 k-mesh for the non-self-consistent bands) on 16 vCPUs (AMD EPYC), summing to 9.5 min.", "pymatgen, Ewald sums of magnetic dipoles: 1 s on 4 vCPUs (AMD EPYC).", "Together these used 2.5 vCPU-hours."]}}